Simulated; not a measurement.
{"material": "amorphous SiO₂/largely crystalline HfO₂ with an oxide layer of 50% Ge and 50% Sr, at 3.6×10¹⁴ cations/cm²", "family": "thinner and thicker dipole layers between amorphous silica and largely crystalline hafnia", "design": {"dopant": "Sr", "codopant": "Ge", "share": 50, "cations": 4}, "added_cations_1e14_per_cm2": {"Ge": 1.81, "Sr": 1.81}, "method": "Learned potentials made this structure. NEP89 quenched the two films, and PET-MAD relaxed them, and then, with every mass set to 25 u, melted the middle of the stack at 5000 K, held it at 3200 K for 4.5 ps, cooled it to 1400 K in 9 ps and then to 100 K, and relaxed it. r²SCAN at 500 eV (PAW, Γ point, dipole correction) then relaxed it for up to 12 steps, towards 0.12 eV/Å. Atoms tagged 0 stayed where the potentials put them, and those tagged 2 moved as one body. The undoped stacks' and crystalline oxides' values were calculated beforehand in the DFT code, with the same PAW files. A threshold shift is the vacuum step of a blank, which is the same stack with a layer of HfO₂, less this stack's. The blank's layer has as many cations as this one. What HSE06 adds to the blank is taken from a blank with eight. No cell was tested for whether bonds still join the silica to the hafnia.", "check_against_measurements": "At this dose the method failed its check. With La, Al and Y, mean shifts from the blank were 0.165 V off, where predicting no shift gives 0.166, though the three came out in the measured order. From the stack with no layer, which wasn't the check's zero, they were 0.05 V off. The measured values were interpolated or scaled from other doses, and the other elements and quantities are unchecked at this one. No measured shift was compared for Ge. Measured with Sr alone, in other stacks: the most negative of five caps of unknown dose (Kirsch et al., Applied Physics Letters, 2008), whose shifts were 0.25 to 0.6 V in size (Sivasubramani et al., VLSI Symposium 2007).", "limits": "There is no silicon channel, gate metal or fixed charge, and the layer was put at the interface by hand. The potentials have no explicit long-range electrostatics. PET-MAD's energies favour large dipoles more than r²SCAN's do, so it probably exaggerates differences between layers. The slab's free faces can set its gap. The melt's height is fixed by an assumed volume for each oxide, which the added thickness mostly repeats.", "note": "This is one small glass. Its step scatters from glass to glass by 0.6 to 1.2 V, depending on the layer, so only the mean of many is a prediction. A state's shares are as the DFT code divides it among the atoms, and another division would give other shares.", "zero_of_the_shifts": "The blank only adds HfO₂ to HfO₂, which should shift nothing, yet its vacuum step lies 0.21 ± 0.05 V from that of the stack with no layer, for an unknown cause. So the zero of these shifts is unsure by about that much, and those from the blank were mostly more negative than the measured ones.", "threshold_shift_of_all_cells_V": {"mean": -0.44, "standard_error": 0.072, "cells": 128, "mean_from_the_stack_with_no_layer": -0.226}, "r2SCAN": {"vacuum_step_hafnia_less_silica_eV": -1.052, "slab_gap_eV": 3.995, "highest_filled_state_shares": {"Si": 0.04, "O": 0.94, "Hf": 0.01, "Ge": 0.0, "Sr": 0.02}, "lowest_empty_state_shares": {"Si": 0.0, "O": 0.39, "Hf": 0.6, "Ge": 0.0, "Sr": 0.0}, "threshold_shift_V": 0.363, "largest_force_left_eV_per_angstrom": 0.11, "dopants": {"Ge": {"effective_coordination_number": 3.98, "oxygen_bond_angstrom": 1.743, "share_of_its_oxygens_on_Si": 0.75, "share_of_its_oxygens_on_Hf": 0.25}, "Sr": {"effective_coordination_number": 4.64, "oxygen_bond_angstrom": 2.529, "share_of_its_oxygens_on_Si": 0.56, "share_of_its_oxygens_on_Hf": 0.56}}, "Si_O_Si_bridges": 43, "oxygens_on_one_Si": 10, "O_O_bonds": 0}, "structure_from_the_learned_potentials": {"cell_angstrom": [10.5, 10.5, 28.0], "elements": "Si O O O O O O O O O Si O Si O O Si Si Si O O O O Si O O O O O Si O O Si O O O Si Si O O O O O O O O Si O Si O O Si Si Si O Si Si Si Si O O Si O O Si O O O Si O O Si O O O Hf Hf Hf O O Hf Hf O O O O Hf O O O Hf O O Hf O O O Hf O O Hf Hf Hf O Hf O O O O Hf O Hf O O O Hf Hf O O O O Hf O Hf O Hf O O O O Hf O O O O O O O Hf O O O O Hf Hf O O Ge Sr O O O Ge Sr O", "tags": "1011111110001011000010010010010011111100010010001011111110001100110001112112111111112222111212121212212112212222211121222121221212221121112112221111111111", "positions_angstrom": [[8.954, 3.307, 13.732], [1.604, 3.578, 8.709], [7.242, 0.483, 12.177], [1.681, 2.688, 11.318], [9.821, 4.626, 13.47], [8.185, 9.555, 9.682], [5.436, 9.395, 13.473], [5.918, 5.721, 15.066], [5.131, 10.26, 10.88], [5.848, 6.997, 9.072], [1.526, 3.075, 7.176], [8.261, 9.441, 5.445], [7.684, 1.81, 11.355], [1.726, 1.472, 7.111], [9.828, 8.333, 11.249], [10.488, 8.667, 12.682], [8.939, 3.014, 6.091], [4.393, 4.19, 7.118], [9.164, 0.213, 7.568], [5.529, 4.785, 6.06], [6.27, 2.614, 11.073], [5.599, 0.946, 6.274], [9.341, 0.075, 5.95], [1.853, 1.22, 13.638], [7.541, 5.536, 7.629], [2.897, 3.779, 6.513], [5.44, 4.307, 12.881], [0.413, 10.182, 5.689], [8.28, 0.438, 8.889], [1.655, 8.288, 12.43], [4.138, 5.215, 8.351], [7.196, 8.347, 6.077], [3.607, 6.738, 10.711], [7.113, 8.449, 11.758], [3.33, 1.519, 9.621], [2.369, 2.528, 12.806], [2.183, 8.507, 9.011], [7.556, 3.722, 14.406], [1.435, 9.415, 7.929], [3.192, 10.084, 6.04], [8.231, 4.339, 5.388], [8.633, 1.548, 10.042], [5.116, 2.912, 7.814], [6.744, 0.899, 8.603], [8.279, 6.911, 9.888], [7.1, 5.345, 6.07], [7.702, 2.66, 7.115], [7.386, 6.855, 8.573], [2.798, 9.522, 10.127], [7.171, 6.848, 5.39], [2.594, 2.941, 9.978], [4.265, 6.616, 9.161], [4.932, 3.251, 11.75], [8.668, 2.642, 12.305], [4.003, 0.04, 9.752], [8.356, 8.329, 10.684], [6.136, 9.78, 12.092], [1.708, 10.411, 6.672], [7.702, 8.119, 7.607], [9.097, 1.572, 5.299], [5.982, 4.192, 14.439], [5.167, 3.106, 15.311], [4.488, 10.1, 8.269], [6.295, 1.896, 7.412], [1.316, 7.45, 9.888], [3.962, 2.201, 12.582], [5.653, 8.899, 6.095], [4.717, 10.113, 6.66], [10.487, 3.394, 6.602], [3.889, 3.809, 10.594], [2.056, 7.076, 11.309], [3.365, 7.657, 8.287], [4.796, 5.99, 22.7], [1.57, 5.981, 18.864], [5.572, 6.026, 17.098], [6.235, 9.493, 21.174], [10.412, 2.49, 17.358], [9.313, 7.712, 16.829], [1.306, 7.888, 17.059], [7.84, 0.763, 18.547], [2.538, 7.87, 18.589], [3.699, 10.45, 16.701], [6.257, 0.756, 17.188], [6.556, 6.098, 18.936], [2.355, 5.992, 22.649], [0.985, 2.492, 21.168], [10.047, 9.492, 22.7], [5.12, 0.743, 20.882], [0.954, 6.013, 15.165], [5.401, 2.666, 17.271], [9.187, 6.061, 18.762], [10.369, 7.742, 20.886], [5.195, 9.411, 17.552], [5.122, 7.741, 20.887], [4.137, 7.51, 17.386], [10.371, 4.243, 20.884], [10.461, 9.542, 17.175], [2.355, 2.492, 22.642], [1.181, 0.857, 17.123], [8.901, 4.24, 22.277], [6.238, 2.492, 21.179], [8.07, 4.328, 18.595], [10.047, 5.991, 22.7], [8.024, 7.752, 18.502], [3.742, 2.312, 18.381], [5.121, 4.241, 20.886], [2.396, 0.74, 20.687], [9.051, 2.522, 18.843], [0.986, 5.993, 21.174], [2.355, 9.496, 22.647], [3.649, 4.24, 22.274], [7.606, 2.495, 22.656], [7.649, 4.237, 20.693], [9.167, 0.802, 16.98], [2.542, 4.066, 18.561], [0.174, 6.022, 17.037], [7.648, 0.747, 20.693], [1.227, 9.508, 18.981], [7.648, 7.742, 20.692], [4.796, 9.491, 22.698], [3.649, 0.74, 22.272], [1.234, 2.466, 19.064], [6.235, 5.991, 21.176], [6.714, 4.246, 17.136], [3.65, 7.74, 22.276], [7.605, 9.495, 22.647], [6.548, 9.478, 19.072], [2.399, 4.243, 20.688], [3.813, 9.497, 19.035], [8.9, 7.741, 22.276], [10.049, 2.49, 22.697], [10.369, 0.741, 20.882], [6.618, 7.923, 16.895], [9.697, 7.856, 13.768], [4.796, 2.489, 22.701], [4.2, 4.688, 17.645], [9.032, 9.499, 18.715], [2.61, 0.637, 18.476], [7.606, 5.993, 22.649], [6.531, 2.529, 19.044], [1.339, 4.059, 17.039], [2.398, 7.741, 20.692], [0.986, 9.492, 21.172], [8.901, 0.741, 22.277], [10.258, 10.318, 12.693], [9.398, 4.297, 16.96], [0.967, 5.175, 13.673], [7.476, 7.694, 14.404], [1.498, 5.781, 12.094], [9.845, 2.188, 14.625], [2.062, 3.793, 13.748], [0.2, 0.706, 14.117], [3.174, 9.751, 14.403], [0.504, 9.898, 15.192]]}, "structure_after_r2SCAN": {"cell_angstrom": [10.5, 10.5, 28.0], "elements": "Si O O O O O O O O O Si O Si O O Si Si Si O O O O Si O O O O O Si O O Si O O O Si Si O O O O O O O O Si O Si O O Si Si Si O Si Si Si Si O O Si O O Si O O O Si O O Si O O O Hf Hf Hf O O Hf Hf O O O O Hf O O O Hf O O Hf O O O Hf O O Hf Hf Hf O Hf O O O O Hf O Hf O O O Hf Hf O O O O Hf O Hf O Hf O O O O Hf O O O O O O O Hf O O O O Hf Hf O O Ge Sr O O O Ge Sr O", "tags": "1011111110001011000010010010010011111100010010001011111110001100110001112112111111112222111212121212212112212222211121222121221212221121112112221111111111", "positions_angstrom": [[9.182, 3.357, 13.542], [1.604, 3.578, 8.709], [7.308, 0.649, 12.075], [1.795, 2.736, 11.328], [10.059, 4.693, 13.469], [8.268, 9.564, 9.675], [5.603, 9.543, 13.475], [6.314, 5.864, 14.906], [5.161, 10.31, 10.866], [5.848, 6.997, 9.072], [1.526, 3.075, 7.176], [8.261, 9.441, 5.445], [7.789, 1.959, 11.236], [1.726, 1.472, 7.111], [9.882, 8.253, 11.248], [10.626, 8.651, 12.629], [8.939, 3.014, 6.091], [4.393, 4.19, 7.118], [9.164, 0.213, 7.568], [5.529, 4.785, 6.06], [6.4, 2.782, 10.928], [5.599, 0.946, 6.274], [9.341, 0.075, 5.95], [2.113, 1.181, 13.499], [7.541, 5.536, 7.629], [2.897, 3.779, 6.513], [5.594, 4.448, 12.768], [0.413, 10.182, 5.689], [8.28, 0.438, 8.889], [1.753, 8.246, 12.356], [4.138, 5.215, 8.351], [7.196, 8.347, 6.077], [3.681, 6.77, 10.672], [7.187, 8.569, 11.732], [3.363, 1.548, 9.603], [2.584, 2.546, 12.759], [2.22, 8.52, 8.991], [7.772, 3.74, 14.201], [1.435, 9.415, 7.929], [3.192, 10.084, 6.04], [8.231, 4.339, 5.388], [8.705, 1.599, 9.933], [5.116, 2.912, 7.814], [6.744, 0.899, 8.603], [8.273, 6.916, 9.891], [7.1, 5.345, 6.07], [7.702, 2.66, 7.115], [7.386, 6.855, 8.573], [2.819, 9.541, 10.11], [7.171, 6.848, 5.39], [2.647, 2.98, 9.958], [4.279, 6.628, 9.126], [5.066, 3.378, 11.647], [8.846, 2.821, 12.071], [4.018, 0.067, 9.746], [8.419, 8.338, 10.668], [6.22, 9.924, 12.055], [1.708, 10.411, 6.672], [7.702, 8.119, 7.607], [9.097, 1.572, 5.299], [6.254, 4.339, 14.278], [5.495, 3.316, 15.265], [4.488, 10.1, 8.269], [6.295, 1.896, 7.412], [1.374, 7.429, 9.841], [4.177, 2.293, 12.501], [5.653, 8.899, 6.095], [4.717, 10.113, 6.66], [10.487, 3.394, 6.602], [3.956, 3.868, 10.526], [2.136, 7.055, 11.247], [3.394, 7.675, 8.246], [5.606, 6.2, 22.535], [2.306, 6.222, 18.691], [6.292, 6.208, 16.964], [7.045, 9.703, 21.008], [11.19, 2.682, 17.254], [10.133, 7.908, 16.821], [2.149, 8.168, 16.785], [8.593, 0.978, 18.394], [3.296, 8.083, 18.394], [4.449, 10.676, 16.571], [7.021, 0.965, 17.008], [7.326, 6.288, 18.78], [3.164, 6.202, 22.484], [1.794, 2.702, 21.003], [10.857, 9.702, 22.534], [5.93, 0.953, 20.717], [1.418, 6.166, 14.99], [6.12, 2.827, 17.111], [9.925, 6.211, 18.621], [11.179, 7.952, 20.72], [5.953, 9.611, 17.383], [5.931, 7.951, 20.721], [4.897, 7.736, 17.204], [11.18, 4.453, 20.719], [11.162, 9.738, 17.077], [3.164, 2.703, 22.476], [1.942, 1.023, 16.901], [9.71, 4.451, 22.112], [7.048, 2.702, 21.013], [8.79, 4.494, 18.414], [10.857, 6.202, 22.534], [8.775, 7.937, 18.367], [4.492, 2.527, 18.234], [5.93, 4.451, 20.72], [3.206, 0.95, 20.521], [9.824, 2.723, 18.72], [1.795, 6.203, 21.008], [3.164, 9.706, 22.481], [4.458, 4.45, 22.109], [8.415, 2.705, 22.49], [8.458, 4.448, 20.528], [9.923, 1.025, 16.864], [3.293, 4.277, 18.414], [0.87, 6.198, 16.929], [8.458, 0.957, 20.528], [1.997, 9.707, 18.82], [8.457, 7.952, 20.527], [5.605, 9.701, 22.532], [4.458, 0.95, 22.106], [2.014, 2.634, 18.894], [7.044, 6.201, 21.01], [7.422, 4.427, 16.93], [4.459, 7.95, 22.11], [8.415, 9.705, 22.481], [7.306, 9.678, 18.893], [3.208, 4.454, 20.522], [4.585, 9.701, 18.866], [9.709, 7.951, 22.111], [10.858, 2.701, 22.532], [11.179, 0.951, 20.716], [7.379, 8.083, 16.728], [9.885, 7.906, 13.791], [5.606, 2.699, 22.535], [4.948, 4.954, 17.628], [9.77, 9.72, 18.602], [3.372, 0.835, 18.289], [8.415, 6.203, 22.483], [7.304, 2.745, 18.873], [2.086, 4.269, 16.901], [3.207, 7.952, 20.526], [1.795, 9.702, 21.007], [9.71, 0.952, 22.111], [10.408, 10.299, 12.573], [10.136, 4.458, 16.81], [1.221, 5.185, 13.606], [7.628, 7.893, 14.168], [1.643, 5.716, 11.982], [10.045, 2.183, 14.333], [2.266, 3.774, 13.748], [0.444, 0.728, 13.929], [3.38, 9.69, 14.588], [0.843, 9.99, 15.055]]}, "run_times": ["melt and quench of 2 cells with the learned potential PET-MAD, 64 runs (154 atoms): 1,842 to 5,367 s each on 4 vCPUs (AMD EPYC, Intel Xeon).", "r²SCAN relaxation, 128 runs (154 atoms): 109 to 813 s each on 16 vCPUs (AMD EPYC, Intel Xeon).", "HSE06 single point, 4 runs (154 atoms): 447 to 645 s each on 16 vCPUs (AMD EPYC)."]}